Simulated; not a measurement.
{"formula": "NaVTeO6", "space_group": "P-31c", "property": "relaxed structure and formation energy", "method": {"name": "r²SCAN", "program": "dft", "known_error": "On oxides and halides in our tests, it missed measured formation enthalpies by 0.07 eV per atom and volumes by 1% on average. Its competing phases and elements may have used any of our builds. Put on one zero, their energies agreed within 0.13 meV per atom in nine of ten, but about one magnetic run in fifty ended in another state."}, "notes": ["A learned potential took the relaxation's first steps, and DFT finished it. No distortion of lower symmetry was looked for, except any that an order of spins or orbitals brings, so the crystal may be unstable against one.", "The values with spin–orbit coupling rest on a further run, with no atom moved. All the others leave it out.", "The hull is built from a list of measured and predicted phases of these elements, in the same method. Most of those were relaxed by a learned potential and then loosely by DFT, which in a few left the potential's cell as it was.", "In our tests the cohesive energies of 22 transition metals missed by 0.4 eV per atom on average, and a compound carries its elements' errors in proportion.", "The formation energy is relative to bcc Na, bcc V, trigonal Te and O₂ molecules.", "Our list of phases has no other structure of this formula, so none was compared.", "The gap in r²SCAN is typically 20 to 30% too narrow, by our tests."], "values": {"formation_energy_eV_per_atom": -1.775, "energy_above_hull_meV_per_atom": 39, "cohesive_energy_eV_per_atom": 4.56, "band_gap_eV": 1.88, "gap_is_direct": false, "least_direct_gap_eV": 2.03, "density_g_per_cm3": 4.34, "volume_Å3_per_atom": 12.66, "magnetic_order": "none", "formation_energy_with_spin_orbit_eV_per_atom": -1.767, "band_gap_with_spin_orbit_eV": 1.88, "least_direct_gap_with_spin_orbit_eV": 2.02, "dimensions_of_bonding": 3, "is_polar": false, "nearest_neighbours_Å": {"V–O": 1.88, "Te–O": 1.93, "Na–O": 2.45}, "neighbours": {"Na": "6 O at 2.45 Å [NaO₆ octahedron, angles 87 to 93°]", "V": "6 O at 1.88 Å [VO₆ octahedron, angles 81 to 98°]", "Te": "6 O at 1.93 Å [TeO₆ octahedron, angles 78 to 98°]", "O": "1 V at 1.88 Å, 1 Te at 1.93 Å (V–O–Te 101°) and 1 Na at 2.45 Å"}, "shortest_distances_of_other_pairs_Å": {"Na–V": 3.89}, "lowest_mixture_of_other_formulas": [{"formula": "NaV3O8", "space_group": "P2_1/m", "share_of_atoms": 0.444, "formation_energy_eV_per_atom": -2.503, "structure_is_from": "the Materials Project"}, {"formula": "Na2Te2O7", "space_group": "Imma", "share_of_atoms": 0.407, "formation_energy_eV_per_atom": -1.382, "structure_is_from": "the Materials Project"}, {"formula": "TeO3", "space_group": "R-3c", "share_of_atoms": 0.148, "formation_energy_eV_per_atom": -0.932, "structure_is_from": "the Materials Project"}], "energy_above_that_mixture_meV_per_atom": 39}, "structure": {"cell": {"a": 5.077, "c": 10.21}, "sites": [["Na", "2b", 0, 0, 0], ["V", "2c", "1/3", "2/3", 0.25], ["Te", "2d", "2/3", "1/3", 0.25], ["O", "12i", 0.0069, 0.3858, 0.1463]], "relaxed_in": "r²SCAN", "before_relaxation": {"source": "a calculated one from the Alexandria database", "space_group": "P-31c", "cell": {"a": 5.157, "c": 10.501}, "sites": [["Na", "2b", 0, 0, 0], ["V", "2c", "1/3", "2/3", 0.25], ["Te", "2d", "2/3", "1/3", 0.25], ["O", "12i", 0.0065, 0.3861, 0.1473]]}}, "notes_on_the_results": {"notes": ["Through its 6 O, Na shares corners with 6 V and 6 Te. Through its 6 O, V shares edges with 3 Te, and corners with 6 Na. Through its 6 O, Te shares edges with 3 V, and corners with 6 Na.", "The relaxed crystal is itself among the listed phases, one from Alexandria.", "No moments survive from a start with parallel spins.", "The band gap is indirect, from a point near k = (0.38, 0, 0) to Γ. The least direct gap lies at Γ. Here k is in the reciprocal axes of the conventional cell."]}, "run_times": {"relaxation_and_ground_state": ["The learned potential PET-OMat, first guess at the structure, which DFT may not use (18 atoms): 9 s on 4 vCPUs (AMD EPYC).", "r²SCAN single point, 3 runs (18 atoms): from 4 s (32 k-points) to 22 s (48 k-points, spin-polarised) on 4 vCPUs, summing to 43 s.", "r²SCAN relaxation (18 atoms, 48 k-points, 7 steps): 8 s on 4 vCPUs (AMD EPYC 9R45).", "r²SCAN single point with band energies, 2 runs (18 atoms, 48 k-points): 6 s (bands at 15 k-points) and 13 s (bands at 35 k-points) on 4 vCPUs.", "r²SCAN+SOC single point with band energies (18 atoms, 32 k-points, bands at 10 k-points): 22 s on 4 vCPUs (Intel Xeon 6975P-C).", "Together these used 6.7 vCPU-minutes."]}}